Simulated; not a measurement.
{"material": "amorphous SiO₂/largely crystalline HfO₂ with an oxide layer of 75% Dy and 25% Al", "family": "dipole layers between amorphous silica and largely crystalline hafnia", "design": {"dopant": "Dy", "codopant": "Al", "share": 25}, "added_cations_1e14_per_cm2": {"Al": 1.81, "Dy": 5.44}, "method": "Learned potentials made this structure. NEP89 quenched the two films, and PET-MAD relaxed them, and then, with every mass set to 25 u, melted the middle of the stack at 5000 K, held it at 3200 K for 4.5 ps, cooled it to 1400 K in 9 ps and then to 100 K, and relaxed it. r²SCAN in our DFT code at 500 eV (PAW, Γ point, dipole correction) then relaxed it for up to 12 steps, towards 0.12 eV/Å. Atoms tagged 0 stayed where the potentials put them, and those tagged 2 moved as one body. The undoped stacks' and crystalline oxides' values were calculated beforehand in our DFT code, with the same PAW files. A threshold shift is the vacuum step of a blank, which is the same stack with a layer of HfO₂, less this stack's. The learned potential is poor for open 4f shells, so it melted Y in place of Dy, and only the DFT relaxation tells the two apart. There Dy is trivalent, with its 4f electrons held in the core, so their levels are left out of the gap.", "check_against_measurements": "This method missed its check: for six elements, differences between mean shifts were 0.32 V off, where 0.25 was allowed and predicting no change gives 0.44. That supports a large change's direction, and not its size. The other quantities are unchecked. Measured with Al alone, in other stacks: +40 mV for each 10¹⁴/cm² (Suarez-Segovia et al., IEEE Electron Device Letters), and +0.12 V for 0.56 nm of its oxide (Zheng et al., IEEE Transactions on Electron Devices, 2022). Measured with Dy alone, in other stacks: about −0.25 V from a 1 nm cap, of which an unknown share reached the interface (Van Elshocht et al., Journal of Vacuum Science and Technology B 27, 209, 2009).", "limits": "There is no silicon channel, gate metal or fixed charge, and the layer was put at the interface by hand. The potentials have no explicit long-range electrostatics. PET-MAD's energies favour large dipoles more than r²SCAN's do, so it probably exaggerates differences between layers. The slab's free faces can set its gap. The melt's height is fixed by an assumed volume for each oxide, which the added thickness mostly repeats.", "note": "This is one small glass. Its step scatters from glass to glass by 0.6 to 1.2 V, depending on the layer, so only the mean of many is a prediction. A state's shares are as our DFT code divides it among the atoms, and another division would give other shares.", "caution": "Some of these results are doubtful; see the notes after them.", "zero_of_the_shifts": "The blank only adds HfO₂ to HfO₂, which should shift nothing, yet its vacuum step lies 0.26 ± 0.05 V from that of the stack with no layer, for an unknown cause. So the zero of these shifts is unsure by about that much, and those from the blank were mostly more negative than the measured ones.", "threshold_shift_of_all_cells_V": {"mean": -0.287, "standard_error": 0.082, "cells": 128, "mean_from_the_stack_with_no_layer": -0.023}, "r2SCAN": {"vacuum_step_hafnia_less_silica_eV": -1.476, "slab_gap_eV": 3.954, "highest_filled_state_shares": {"O": 0.96, "Si": 0.0, "Hf": 0.04, "Dy": 0.0, "Al": 0.0}, "lowest_empty_state_shares": {"O": 0.41, "Si": 0.0, "Hf": 0.54, "Dy": 0.04, "Al": 0.0}, "threshold_shift_V": -0.095, "largest_force_left_eV_per_angstrom": 0.703, "dopants": {"Al": {"effective_coordination_number": 3.88, "oxygen_bond_angstrom": 1.777, "share_of_its_oxygens_on_Si": 0.25, "share_of_its_oxygens_on_Hf": 0.88}, "Dy": {"effective_coordination_number": 4.91, "oxygen_bond_angstrom": 2.237, "share_of_its_oxygens_on_Si": 0.43, "share_of_its_oxygens_on_Hf": 0.71}}, "Si_O_Si_bridges": 40, "oxygens_on_one_Si": 16, "O_O_bonds": 0}, "structure_from_the_learned_potentials": {"cell_angstrom": [10.5, 10.5, 29.0], "elements": "O Si Si O O Si Si O O Si O O O O O O Si Si O O O O O Si O O O O O Si O O Si Si Si O O O O O Si O Si O O Si O Si O O O O O O Si Si Si O Si O Si O O O O O Si Si Si O O O O O O O Hf O O Hf Hf O Hf O Hf O O Hf O O O Hf O O Hf O Hf O O Hf O O O O Hf O O O Hf Hf O O O Hf O Hf O Hf O O O Hf O Hf O Hf O O O Hf O O Hf O O Hf O Hf O O O Hf O O O O O O O O O O Dy O Al Dy Dy Al O O O Dy Dy Dy", "tags": "01110110100100100000110011110000010110001101001101000110001101001101100012212112121121211212222111121122221221122221211121122112121112212211212211111111111111111111", "positions_angstrom": [[3.617, 1.126, 7.38], [6.841, 1.437, 16.128], [1.753, 4.639, 12.39], [8.269, 0.595, 10.351], [2.63, 7.328, 5.554], [7.2, 5.598, 11.454], [1.431, 1.939, 10.862], [6.095, 4.151, 5.791], [7.037, 6.387, 12.858], [1.507, 3.139, 6.177], [9.418, 0.23, 6.008], [2.156, 8.268, 10.072], [2.141, 4.634, 5.938], [0.182, 6.115, 6.0], [5.959, 2.771, 10.148], [10.441, 2.784, 5.844], [6.279, 2.517, 5.981], [1.749, 6.162, 6.33], [7.219, 9.412, 6.859], [8.988, 1.961, 7.931], [3.662, 1.462, 13.909], [6.054, 2.617, 15.412], [2.459, 2.173, 5.28], [8.832, 9.543, 6.96], [4.949, 4.259, 12.298], [4.667, 8.079, 11.324], [8.533, 8.347, 10.328], [2.007, 10.171, 14.468], [9.32, 8.074, 6.564], [2.61, 7.685, 8.649], [4.846, 8.746, 6.321], [6.202, 2.205, 7.58], [6.778, 5.261, 6.781], [8.297, 9.709, 11.248], [9.443, 6.507, 6.936], [0.163, 1.437, 9.976], [5.891, 1.971, 12.735], [1.699, 2.822, 7.772], [9.465, 6.393, 8.567], [7.808, 2.2, 5.529], [1.697, 7.429, 11.386], [6.033, 6.108, 10.458], [3.26, 8.761, 6.097], [0.235, 6.99, 10.906], [5.09, 1.649, 5.264], [9.194, 1.832, 6.306], [2.734, 1.697, 9.901], [2.067, 1.23, 13.877], [9.324, 9.931, 8.459], [8.677, 5.816, 10.915], [3.969, 6.852, 8.963], [2.619, 8.9, 7.575], [6.53, 4.688, 8.281], [1.556, 1.132, 12.299], [6.026, 3.178, 11.706], [3.077, 2.262, 8.408], [6.088, 8.315, 7.227], [6.265, 6.781, 6.736], [9.371, 6.996, 10.073], [1.398, 3.531, 11.246], [3.602, 1.123, 5.75], [2.707, 4.066, 13.564], [8.343, 5.433, 6.437], [1.749, 6.509, 7.937], [6.557, 0.095, 15.212], [9.572, 9.763, 12.264], [5.746, 3.326, 8.658], [9.336, 0.917, 9.17], [5.164, 7.426, 9.944], [5.972, 8.356, 8.86], [3.092, 10.142, 5.247], [4.138, 3.494, 8.508], [3.9, 9.768, 16.946], [0.177, 7.898, 21.73], [0.226, 9.649, 23.684], [10.204, 6.947, 17.904], [1.591, 9.648, 22.209], [8.362, 2.13, 16.396], [10.029, 10.183, 15.426], [6.84, 2.641, 22.228], [10.267, 1.155, 16.908], [5.429, 0.896, 21.739], [5.747, 8.869, 16.238], [1.412, 8.389, 16.662], [9.432, 4.392, 23.32], [8.757, 4.262, 18.562], [8.284, 9.645, 23.75], [0.104, 3.567, 19.144], [6.693, 2.665, 20.045], [7.952, 4.391, 21.941], [6.754, 4.6, 17.126], [6.84, 6.142, 22.228], [3.027, 9.646, 23.744], [8.286, 6.145, 23.75], [1.591, 2.647, 22.207], [4.028, 1.682, 19.276], [5.008, 7.61, 19.502], [2.63, 5.878, 16.589], [2.494, 6.002, 11.748], [6.843, 9.643, 22.223], [1.488, 9.827, 20.02], [1.563, 5.009, 19.103], [5.47, 2.641, 23.7], [5.425, 4.39, 21.741], [1.59, 6.148, 22.209], [2.706, 7.898, 21.925], [4.632, 9.601, 19.482], [7.955, 7.893, 21.936], [9.43, 7.894, 23.319], [6.808, 4.517, 19.167], [6.603, 6.286, 20.071], [5.426, 7.886, 21.741], [8.285, 2.641, 23.753], [9.432, 0.894, 23.318], [5.471, 6.139, 23.7], [2.91, 0.092, 18.879], [0.175, 4.396, 21.728], [5.944, 0.805, 19.526], [7.242, 9.874, 20.101], [5.206, 7.284, 17.499], [0.227, 2.647, 23.685], [9.579, 8.356, 16.633], [4.827, 4.759, 18.68], [4.173, 4.395, 23.322], [5.47, 9.643, 23.691], [1.685, 6.831, 18.028], [7.61, 8.239, 16.463], [2.709, 0.895, 21.923], [9.362, 4.745, 15.566], [4.174, 7.894, 23.322], [3.151, 7.152, 19.405], [7.417, 4.018, 11.825], [0.192, 9.233, 13.734], [2.704, 4.4, 21.926], [0.226, 6.145, 23.686], [4.61, 3.306, 14.208], [0.18, 0.901, 21.728], [4.175, 0.894, 23.32], [6.395, 0.887, 17.601], [1.58, 2.584, 20.148], [7.957, 0.893, 21.933], [4.628, 5.23, 16.667], [3.028, 2.646, 23.736], [3.028, 6.148, 23.741], [9.812, 1.67, 18.932], [0.456, 3.156, 17.233], [5.063, 8.409, 14.455], [3.615, 3.603, 16.026], [6.948, 9.625, 12.063], [1.677, 8.269, 12.729], [0.471, 5.053, 13.281], [1.711, 0.562, 17.283], [9.048, 5.831, 13.807], [9.851, 7.663, 14.591], [8.396, 3.975, 16.77], [9.599, 10.331, 19.962], [4.816, 6.62, 13.017], [2.327, 9.777, 16.179], [9.608, 9.918, 17.88], [1.072, 2.066, 14.823], [5.146, 5.324, 14.763], [1.382, 4.169, 15.464], [3.36, 3.767, 19.787], [5.447, 10.366, 13.238]]}, "structure_after_r2SCAN": {"cell_angstrom": [10.5, 10.5, 29.0], "elements": "O Si Si O O Si Si O O Si O O O O O O Si Si O O O O O Si O O O O O Si O O Si Si Si O O O O O Si O Si O O Si O Si O O O O O O Si Si Si O Si O Si O O O O O Si Si Si O O O O O O O Hf O O Hf Hf O Hf O Hf O O Hf O O O Hf O O Hf O Hf O O Hf O O O O Hf O O O Hf Hf O O O Hf O Hf O Hf O O O Hf O Hf O Hf O O O Hf O O Hf O O Hf O Hf O O O Hf O O O O O O O O O O Dy O Al Dy Dy Al O O O Dy Dy Dy", "tags": "01110110100100100000110011110000010110001101001101000110001101001101100012212112121121211212222111121122221221122221211121122112121112212211212211111111111111111111", "positions_angstrom": [[3.617, 1.126, 7.38], [6.527, 1.213, 15.937], [1.563, 4.502, 12.257], [8.219, 0.592, 10.33], [2.63, 7.328, 5.554], [7.042, 5.542, 11.441], [1.38, 1.856, 10.798], [6.095, 4.151, 5.791], [6.882, 6.317, 12.845], [1.507, 3.139, 6.177], [9.418, 0.23, 6.008], [2.043, 8.18, 10.062], [2.141, 4.634, 5.938], [0.182, 6.115, 6.0], [5.982, 2.744, 10.123], [10.441, 2.784, 5.844], [6.279, 2.517, 5.981], [1.749, 6.162, 6.33], [7.219, 9.412, 6.859], [8.988, 1.961, 7.931], [3.468, 1.292, 13.857], [5.741, 2.467, 15.37], [2.459, 2.173, 5.28], [8.832, 9.543, 6.96], [4.819, 4.148, 12.22], [4.611, 8.188, 11.273], [8.435, 8.326, 10.271], [1.78, 10.015, 14.428], [9.32, 8.074, 6.564], [2.61, 7.685, 8.649], [4.846, 8.746, 6.321], [6.202, 2.205, 7.58], [6.778, 5.261, 6.781], [8.283, 9.692, 11.206], [9.443, 6.507, 6.936], [0.165, 1.313, 9.895], [5.715, 1.834, 12.644], [1.699, 2.822, 7.772], [9.465, 6.393, 8.567], [7.808, 2.2, 5.529], [1.574, 7.304, 11.347], [5.85, 6.087, 10.5], [3.26, 8.761, 6.097], [0.068, 6.933, 10.959], [5.09, 1.649, 5.264], [9.194, 1.832, 6.306], [2.736, 1.676, 9.892], [1.877, 1.063, 13.824], [9.324, 9.931, 8.459], [8.479, 5.771, 10.818], [3.969, 6.852, 8.963], [2.619, 8.9, 7.575], [6.53, 4.688, 8.281], [1.462, 1.056, 12.221], [5.933, 3.08, 11.694], [3.077, 2.262, 8.408], [6.088, 8.315, 7.227], [6.265, 6.781, 6.736], [9.247, 6.961, 10.061], [1.19, 3.453, 11.081], [3.602, 1.123, 5.75], [2.464, 3.83, 13.394], [8.343, 5.433, 6.437], [1.749, 6.509, 7.937], [6.292, -0.054, 14.926], [9.629, 9.703, 12.117], [5.746, 3.326, 8.658], [9.294, 0.902, 9.156], [5.134, 7.468, 9.941], [5.972, 8.356, 8.86], [3.092, 10.142, 5.247], [4.138, 3.494, 8.508], [3.793, 9.74, 16.664], [-0.427, 7.444, 21.421], [-0.378, 9.196, 23.375], [9.85, 6.758, 17.714], [0.988, 9.194, 21.9], [8.048, 1.916, 16.197], [9.776, 9.981, 15.247], [6.236, 2.187, 21.919], [9.932, 0.958, 16.7], [4.825, 0.442, 21.43], [5.443, 8.771, 15.983], [1.244, 8.225, 16.642], [8.828, 3.938, 23.011], [8.349, 3.938, 18.323], [7.68, 9.191, 23.441], [-0.384, 3.308, 18.976], [6.262, 2.206, 19.778], [7.348, 3.937, 21.632], [6.452, 4.548, 16.907], [6.236, 5.688, 21.919], [2.423, 9.192, 23.435], [7.682, 5.691, 23.441], [0.987, 2.193, 21.898], [3.598, 1.603, 19.111], [4.666, 7.527, 19.268], [2.182, 5.582, 16.669], [2.343, 5.851, 11.631], [6.24, 9.189, 21.914], [0.728, 9.41, 19.793], [0.945, 4.906, 19.274], [4.866, 2.187, 23.391], [4.821, 3.937, 21.432], [0.986, 5.694, 21.9], [2.102, 7.444, 21.616], [3.739, 9.426, 19.352], [7.351, 7.439, 21.627], [8.826, 7.44, 23.01], [6.383, 4.136, 18.92], [6.073, 5.895, 19.784], [4.822, 7.433, 21.432], [7.681, 2.187, 23.444], [8.828, 0.441, 23.01], [4.867, 5.686, 23.391], [2.104, 0.21, 19.068], [-0.429, 3.942, 21.419], [5.25, 0.487, 19.207], [6.369, 9.277, 19.769], [4.83, 7.135, 17.253], [-0.376, 2.193, 23.376], [9.242, 8.142, 16.42], [4.501, 4.135, 18.305], [3.57, 3.941, 23.013], [4.866, 9.19, 23.382], [1.316, 6.706, 18.009], [7.305, 8.066, 16.283], [2.105, 0.442, 21.614], [9.115, 4.449, 15.395], [3.57, 7.44, 23.013], [3.005, 6.555, 19.238], [7.303, 3.972, 11.871], [0.071, 9.025, 13.65], [2.101, 3.946, 21.617], [-0.378, 5.691, 23.377], [4.343, 3.148, 14.099], [-0.424, 0.447, 21.419], [3.571, 0.44, 23.011], [6.118, 0.528, 17.371], [1.22, 2.109, 19.782], [7.353, 0.44, 21.624], [4.276, 5.118, 16.55], [2.424, 2.192, 23.427], [2.424, 5.694, 23.432], [9.384, 1.41, 18.762], [0.2, 2.959, 17.141], [4.802, 8.284, 14.201], [3.275, 3.48, 15.823], [6.995, 9.592, 12.097], [1.634, 8.087, 12.718], [0.297, 4.943, 13.154], [1.365, 0.366, 17.204], [8.857, 5.612, 13.692], [9.689, 7.44, 14.454], [8.0, 3.785, 16.53], [8.942, 10.03, 19.667], [4.65, 6.509, 12.912], [2.162, 9.627, 16.149], [9.216, 9.734, 17.621], [0.817, 1.862, 14.745], [4.764, 5.226, 14.645], [1.112, 3.981, 15.336], [2.854, 3.705, 19.479], [5.197, 10.146, 12.916]]}, "notes_on_the_results": {"known_limit": "Where our DFT code holds a lanthanide's 4f shell in the core, it uses pslibrary's PAW files with an added f projector. That projector was set by agreement with VASP, so a repeat in VASP isn't wholly independent. "}, "run_times": ["melt and quench of 2 cells with the learned potential PET-MAD, 64 runs (164 atoms): 2,226 to 5,604 s each on 4 vCPUs (AMD EPYC, Intel Xeon).", "r²SCAN relaxation in our DFT code, 128 runs (164 atoms): 126 to 999 s each on 16 vCPUs (AMD EPYC, Intel Xeon).", "HSE06 single point in our DFT code, 4 runs (164 atoms): 630 to 1,630 s each on 16 vCPUs (AMD EPYC, Intel Xeon)."]}